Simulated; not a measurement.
{"formula": "BeS", "space_group": "P6_3mc", "property": "Seebeck coefficient against doping and temperature", "of": {"carriers": "electrons"}, "method": {"name": "Boltzmann equation at a constant relaxation time, on r²SCAN's bands with spin–orbit coupling", "program": "The DFT code and BoltzTraP2 26.3.1", "known_error": "In our only tests with gaps over 1 eV in r²SCAN, on three oxides and TiCoSb, whose gaps reach 2.2 eV, it fell short of all 14 measured coefficients, typically by a third."}, "notes": ["BoltzTraP2 interpolated the bands from 185 k-points that symmetry leaves distinct, and misses further points near the edges by about 1 meV.", "Each mass is that of one parabolic band with as many electrons and the same conductivity or Seebeck coefficient.", "The values without an axis are for grains of all orientations side by side.", "While one sign of carrier conducts, the coefficient depends on how the relaxation time changes with energy, and not on its length. The second set of values has scattering in proportion to the density of states, which in doped crystals missed measurements by more, nearly always falling short, and sometimes had the wrong sign.", "Doping only moves the Fermi level in the static crystal's bands, which is crude at 10²¹ per cm³. Phonon drag and polarons are left out, and whether the crystal can be so doped or so heated isn't calculated.", "The remaining notes are on the crystal's structure and ground state.", "The gap in r²SCAN is typically 20 to 30% too narrow, by our tests."], "values": {"net_doping_per_cm3": [1e+18, 1e+19, 1e+20, 1e+21], "seebeck_coefficient_microvolt_per_K": {"300 K": [-444, -250, -90, -60], "600 K": [-536, -340, -160, -105], "900 K": [-610, -413, -231, -143]}, "seebeck_coefficient_with_scattering_by_density_of_states_microvolt_per_K": {"300 K": [-396, -206, -63, 45], "600 K": [-486, -291, -115, 22], "900 K": [-537, -340, -152, -6]}, "seebeck_coefficient_by_axis_microvolt_per_K": {"a": {"300 K": [-444, -250, -90, -70], "600 K": [-537, -341, -161, -122], "900 K": [-618, -421, -242, -164]}, "c": {"300 K": [-444, -250, -90, -47], "600 K": [-535, -339, -158, -78], "900 K": [-600, -402, -217, -109]}}, "conductivity_over_relaxation_time_1e18_per_ohm_m_s": {"300 K": [0.067, 0.67, 6.6, 61], "600 K": [0.066, 0.66, 6.5, 60], "900 K": [0.065, 0.64, 6.4, 58]}, "conductivity_over_relaxation_time_by_axis_1e18_per_ohm_m_s": {"a": {"300 K": [0.054, 0.54, 5.4, 52], "600 K": [0.054, 0.54, 5.3, 53], "900 K": [0.053, 0.53, 5.3, 54]}, "c": {"300 K": [0.093, 0.93, 9.1, 78], "600 K": [0.091, 0.91, 9.0, 72], "900 K": [0.087, 0.87, 8.5, 66]}}, "fermi_level_above_the_conduction_band_bottom_eV": {"300 K": [-0.07, 0.0, 0.11, 0.43], "600 K": [-0.19, -0.07, 0.09, 0.4], "900 K": [-0.34, -0.16, 0.05, 0.36]}, "conductivity_mass_in_electron_masses": {"300 K": [0.42, 0.42, 0.43, 0.46], "600 K": [0.43, 0.43, 0.43, 0.47], "900 K": [0.44, 0.44, 0.44, 0.49]}, "seebeck_mass_in_electron_masses": {"300 K": [0.68, 0.68, 0.69, 2.0], "600 K": [0.7, 0.7, 0.72, 1.9], "900 K": [0.82, 0.83, 0.89, 1.9]}, "highest_power_factor_over_relaxation_time_1e10_W_per_m_K2_s": {"300 K": 22, "600 K": 65, "900 K": 120}, "doping_at_that_power_factor_per_cm3": {"300 K": 1e+21, "600 K": 1e+21, "900 K": 1e+21}, "seebeck_coefficient_at_that_power_factor_microvolt_per_K": {"300 K": -60, "600 K": -105, "900 K": -143}, "with_a_coefficient_of_at_least_100_microvolt_per_K": {"highest_power_factor_over_relaxation_time_1e10_W_per_m_K2_s": {"300 K": 5.7}, "doping_at_that_power_factor_per_cm3": {"300 K": 5e+19}, "seebeck_coefficient_at_that_power_factor_microvolt_per_K": {"300 K": -130}}, "gap_of_these_bands_eV": 4.06}, "structure": {"cell": {"a": 3.434, "c": 5.661}, "sites": [["Be", "2b", "1/3", "2/3", 0], ["S", "2b", "1/3", "2/3", 0.374]], "relaxed_in": "r²SCAN", "starting_structure": "a calculated one from the Alexandria database"}, "ground_state": {"method": "r²SCAN", "program": "dft", "energy_above_hull_meV_per_atom": 8, "magnetic_order": "none"}, "notes_on_the_results": {"notes": ["The bands have a gap of 4.06 eV, against a gap of 4.09 eV without spin–orbit coupling.", "Within 0.3 eV of their bottom, the conduction bands have minima at K (2 valleys). Valleys with a barrier of under 15 meV between them count as one.", "The highest power factor is sought among the dopings of 10¹⁷ to 10²¹ per cm³ that give the coefficient the carriers' own sign, and leave the Fermi level within 0.5 eV of the gap. At 300, 600 and 900 K it is still rising at one of those limits. At 300 K its coefficient is under 100 μV/K in size, so the carriers' own conduction of heat would leave a poor thermoelectric.", "The remaining notes are on the crystal's structure and ground state.", "The crystal lies 8 meV per atom above another structure of this formula, a measured one (COD 9008836) in space group F-43m."]}, "run_times": {"this_property": ["r²SCAN+SOC single point with band energies, 3 runs (4 atoms, 196 k-points): from 6 s (bands at 129 k-points) to 9 s (bands at 64 k-points) on 4 vCPUs (AMD EPYC), summing to 23 s.", "BoltzTraP2, band interpolation and Boltzmann transport (4 atoms, 14 bands, 185 irreducible k-points): 15 s on 4 vCPUs (Intel Xeon).", "BoltzTraP2, band interpolation and search for valleys (4 atoms, 14 bands, 185 irreducible k-points): 5 s on 4 vCPUs (Intel Xeon).", "Together these used 2.9 vCPU-minutes."]}}